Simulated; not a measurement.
{"formula": "TaW7", "space_group": "R-3m", "property": "optical response and colour of a metal", "method": {"name": "r²SCAN", "program": "dft", "known_error": "In our tests on 21 metals, its reflectance near 633 nm missed the measured one by 4 percentage points in the median, but by 19 to 28 in copper, TiN and AuAl₂, and in an earlier test by 38 in VN."}, "notes": ["The spectrum is that of independent particles, without local fields or spin–orbit coupling. The free electrons' damping isn't calculated, but taken as 0.1 eV. The transitions between bands are smeared by 0.1 eV, and their lifetimes, which would smooth peaks and dips, are left out.", "A reflectance is a flat surface's at normal incidence, and the colour is that of its mirror reflection in daylight. They and ε are means over polarisations. The film is free-standing and has that mean ε, and the sunlight is AM1.5G. The sphere is far smaller than the wavelength, and a value for a range is a mean over photon energy.", "The lowest plasmon is taken as the first energy at which ε₁ rises through zero with an ε₂ under 2, or under 5 if that zero is sharp."], "values": {"unscreened_plasma_energy_of_free_electrons_eV": 6.4, "polarisation_of_plasmon_and_onset": "none, as they are those of the mean ε", "lowest_plasmon_eV": null, "interband_onset_eV": null, "reflectance_percent": {"450 nm": 52, "550 nm": 55, "633 nm": 57, "650 nm": 58}, "permittivity_at_633_nm": {"ε1": 0.46, "ε2": 25}, "interband_ε2": {"0.5 eV": 35, "0.75 eV": 24, "1 eV": 24, "1.25 eV": 30, "1.5 eV": 30, "2 eV": 24, "3 eV": 20, "5 eV": 19}, "colour_CIELAB": {"L*": 79, "a*": 1, "b*": 3, "C*": 3}, "sunlight_absorbed_by_an_opaque_piece_percent": 38, "daylight_through_a_10_nm_film_percent": 19, "width_of_hyperbolic_range_eV": 0.0, "absorption_of_a_small_sphere_in_water_um2_per_um3": {"400 to 700 nm": 11, "700 to 1350 nm": 4.7}, "mean_interband_ε2_from_800_to_2500_nm": 27}, "structure": {"cell": {"a": 8.995, "c": 11.027}, "sites": [["Ta", "6c", 0, 0, 0.1264], ["W", "6c", 0, 0, 0.3764], ["W", "18h", 0.1659, 0.8341, 0.4579], ["W", "18h", 0.166, 0.834, 0.708]], "relaxed_in": "r²SCAN", "starting_structure": "a calculated one from the Alexandria database"}, "ground_state": {"method": "r²SCAN", "program": "dft", "energy_above_hull_meV_per_atom": 5, "magnetic_order": "none"}, "notes_on_the_results": {"notes": ["The free electrons' plasma energy is 6.40 eV (6.4 across c and 6.5 along c). The mean ε₁ first rises through zero at 1.87 eV, but with an ε₂ of 26 that is too damped to count as a plasmon. The mean ε has no plasmon up to 24 eV.", "Up to 8 eV, the mean ε₂ of the transitions between bands has local peaks of 31 at 1.4 eV and 25 at 5.5 eV. It is already over 1 at 0.3 eV, the lowest energy that is looked at, so no onset is given.", "The absorption of a small sphere of it in water has no strong, clear peak between 0.5 and 5 eV, but rises to 24 μm² per μm³ by 5 eV. The sphere's plasmon needs ε₁ near −3.5 and a small ε₂."]}, "run_times": {"this_property": ["r²SCAN single point with independent-particle optics (16 atoms, 256 k-points, 158 empty bands): 2.0 h on 16 vCPUs (AMD EPYC)."]}}